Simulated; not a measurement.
{"formula": "La2Ni4CuP3", "space_group": "P-4m2", "property": "Bader charges", "method": {"name": "r²SCAN, with Bader's analysis of the density", "program": "our DFT code", "known_error": "In our tests on over 100 crystals, our DFT code's and VASP's mean charges of an element differed by 0.01 e in the median, and by about 0.3 e at most, in perchlorates, where our DFT code's match a calculation with all the electrons."}, "notes": ["Sites are numbered by element in the order of the structure's list, and are given only where an element's atoms differ by 0.05 e or more.", "A Bader charge is not an oxidation state: in a salt it's usually smaller, and in an alloy it also counts how the atoms share the space.", "Our own script averages the atoms' charges, and gives any maximum of the density on a bond between two like atoms of a non-metal or metalloid to those atoms.", "Electrons between the atoms, as in an electride, count as an atom's unless the density has a maximum there."], "values": {"mean_charges_e": {"La": 1.55, "Ni": -0.1, "Cu": -0.09, "P": -0.87}, "charges_of_unlike_sites_e": {"Ni1": -0.01, "Ni2": 0.0, "Ni3": -0.2, "P1": -0.8, "P2": -0.9}, "mean_basin_volumes_Å3": {"La": 19.2, "Ni": 12.5, "Cu": 12.8, "P": 17.5}}, "structure": {"cell": {"a": 4.057, "c": 9.333}, "sites": [["La", "2g", 0, 0.5, 0.2481], ["Ni", "1a", 0, 0, 0], ["Ni", "1b", 0.5, 0.5, 0], ["Ni", "2g", 0, 0.5, 0.6226], ["Cu", "1c", 0.5, 0.5, 0.5], ["P", "1d", 0, 0, 0.5], ["P", "2g", 0, 0.5, 0.8726]], "relaxed_in": "r²SCAN", "starting_structure": "a calculated one from the Alexandria database"}, "ground_state": {"method": "r²SCAN", "program": "our DFT code", "energy_above_hull_meV_per_atom": 51, "magnetic_order": "none"}, "run_times": {"this_property": ["Our DFT code, r²SCAN single point with Bader charges (10 atoms, 576 k-points): 59 s on 4 vCPUs (AMD EPYC)."]}}